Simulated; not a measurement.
{"formula": "SrPdGe2", "space_group": "Cmcm", "property": "optical response and colour of a metal", "method": {"name": "r²SCAN", "program": "dft", "known_error": "In our tests on 21 metals, its reflectance near 633 nm missed the measured one by 4 percentage points in the median, but by 19 to 28 in copper, TiN and AuAl₂, and in an earlier test by 38 in VN."}, "notes": ["The spectrum is that of independent particles, without local fields or spin–orbit coupling. The free electrons' damping isn't calculated, but taken as 0.1 eV. The transitions between bands are smeared by 0.1 eV, and their lifetimes, which would smooth peaks and dips, are left out.", "A reflectance is a flat surface's at normal incidence, and the colour is that of its mirror reflection in daylight. They and ε are means over polarisations. The film is free-standing and has that mean ε, and the sunlight is AM1.5G. The sphere is far smaller than the wavelength, and a value for a range is a mean over photon energy.", "The lowest plasmon is taken as the first energy at which ε₁ rises through zero with an ε₂ under 2, or under 5 if that zero is sharp. The strongest peak of energy loss can lie far higher. Over 8 eV ε₁ often grazes zero, so the plasmon can be many eV wide, and another zero could have counted. Its energy hasn't been tested against measurement."], "values": {"unscreened_plasma_energy_of_free_electrons_eV": 4.89, "least_unscreened_plasma_energy_over_polarisations_eV": 3.2, "polarisation_of_plasmon_and_onset": "along c", "lowest_plasmon_eV": 12.8, "interband_onset_eV": null, "reflectance_percent": {"450 nm": 39, "550 nm": 44, "633 nm": 48, "650 nm": 49}, "permittivity_at_633_nm": {"ε1": -2.3, "ε2": 10}, "interband_ε2": {"0.5 eV": 44, "0.75 eV": 34, "1 eV": 20, "1.25 eV": 15, "1.5 eV": 12, "2 eV": 9.8, "3 eV": 9.1, "5 eV": 7.3}, "plasmonic_quality_−ε1/ε2_at_633_nm": 0.22, "colour_CIELAB": {"L*": 72, "a*": 2, "b*": 6, "C*": 6}, "sunlight_absorbed_by_an_opaque_piece_percent": 43, "daylight_through_a_10_nm_film_percent": 42, "width_of_hyperbolic_range_eV": 0.0, "absorption_of_a_small_sphere_in_water_um2_per_um3": {"400 to 700 nm": 23, "700 to 1350 nm": 8.6}, "mean_interband_ε2_from_800_to_2500_nm": 23}, "structure": {"cell": {"a": 4.518, "b": 18.153, "c": 4.239}, "sites": [["Sr", "4c", 0, 0.1071, 0.25], ["Pd", "4c", 0, 0.3229, 0.25], ["Ge", "4c", 0, 0.4609, 0.25], ["Ge", "4c", 0, 0.7513, 0.25]], "relaxed_in": "r²SCAN", "starting_structure": "a calculated one from the Alexandria database"}, "ground_state": {"method": "r²SCAN", "program": "dft", "energy_above_hull_meV_per_atom": 18, "magnetic_order": "none"}, "notes_on_the_results": {"notes": ["The free electrons' plasma energy is 4.89 eV (5.1 along a, 3.2 along b and 5.9 along c). The plasmon is given for light polarised along c, where the crystal conducts best. That polarisation's ε₁ first rises through zero at 2.21 eV, but with an ε₂ of 10 that is too damped to count as a plasmon. The lowest zero that is sharp, or has little loss, is the plasmon at 12.80 eV.", "For light polarised along c, the ε₂ of the transitions between bands is already over 1 at 0.3 eV, the lowest energy that is looked at, so no onset is given. A clear window, in which it stays under 1 just above the plasmon, is looked for only where the plasmon lies under 5 eV.", "At 633 nm, by axis, ε is −4.5 + 10i along a, 0.37 + 9.8i along b and −2.8 + 11i along c. Depending on the polarisation, it reflects 54% along a, 41% along b and 50% along c, a contrast of 13 points.", "The absorption of a small sphere of it in water has no strong, clear peak between 0.5 and 5 eV, but rises to 63 μm² per μm³ by 5 eV. The sphere's plasmon needs ε₁ near −3.5 and a small ε₂.", "From 2.76 eV to 5.32 eV, ε₁ is negative for one polarisation and positive for another, and that is the widest of several such stretches. But to count as hyperbolic it has to be larger in size than ε₂ in both, and no such range is 0.05 eV wide. Within that stretch it comes nearest at 3.04 eV, where ε is 2.4 + 5.6i along a, 2.0 + 11i along b and −4.4 + 11i along c."]}, "run_times": {"this_property": ["r²SCAN single point with independent-particle optics (8 atoms, 360 k-points, 180-point k-mesh for the optics, 128 bands, k·p interpolation between the k-points): 2.0 min on 4 vCPUs (AMD EPYC)."]}}